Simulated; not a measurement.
{"material": "amorphous SiO₂/largely crystalline HfO₂ with an oxide layer of Dy, at 10.9×10¹⁴ cations/cm²", "family": "thinner and thicker dipole layers between amorphous silica and largely crystalline hafnia", "design": {"dopant": "Dy", "codopant": null, "share": 50, "cations": 12}, "added_cations_1e14_per_cm2": {"Dy": 10.88}, "method": "Learned potentials made this structure. NEP89 quenched the two films, and PET-MAD relaxed them, and then, with every mass set to 25 u, melted the middle of the stack at 5000 K, held it at 3200 K for 4.5 ps, cooled it to 1400 K in 9 ps and then to 100 K, and relaxed it. r²SCAN in our DFT code at 500 eV (PAW, Γ point, dipole correction) then relaxed it for up to 12 steps, towards 0.12 eV/Å. Atoms tagged 0 stayed where the potentials put them, and those tagged 2 moved as one body. The undoped stacks' and crystalline oxides' values were calculated beforehand in our DFT code, with the same PAW files. A threshold shift is the vacuum step of a blank, which is the same stack with a layer of HfO₂, less this stack's. The learned potential is poor for open 4f shells, so it melted Y in place of Dy, and only the DFT relaxation tells the two apart. There Dy is trivalent, with its 4f electrons held in the core, so their levels are left out of the gap. The blank's layer has as many cations as this one. What HSE06 adds to the blank is taken from a blank with eight. No cell was tested for whether bonds still join the silica to the hafnia.", "check_against_measurements": "At this dose the method failed its check. With La, Al and Y, mean shifts from the blank were 0.37 V off, where predicting no shift gives 0.29, though the three came out in the measured order. From the stack with no layer, which wasn't the check's zero, they were 0.20 V off. The measured values were interpolated or scaled from other doses, and the other elements and quantities are unchecked at this one. Measured with Dy alone, in other stacks: about −0.25 V from a 1 nm cap, of which an unknown share reached the interface (Van Elshocht et al., Journal of Vacuum Science and Technology B 27, 209, 2009).", "limits": "There is no silicon channel, gate metal or fixed charge, and the layer was put at the interface by hand. The potentials have no explicit long-range electrostatics. PET-MAD's energies favour large dipoles more than r²SCAN's do, so it probably exaggerates differences between layers. The slab's free faces can set its gap. The melt's height is fixed by an assumed volume for each oxide, which the added thickness mostly repeats.", "note": "This is one small glass. Its step scatters from glass to glass by 0.6 to 1.2 V, depending on the layer, so only the mean of many is a prediction. A state's shares are as our DFT code divides it among the atoms, and another division would give other shares.", "caution": "Some of these results are doubtful; see the notes after them.", "zero_of_the_shifts": "The blank only adds HfO₂ to HfO₂, which should shift nothing, yet its vacuum step lies 0.41 ± 0.05 V from that of the stack with no layer, for an unknown cause. So the zero of these shifts is unsure by about that much, and those from the blank were mostly more negative than the measured ones.", "threshold_shift_of_all_cells_V": {"mean": -0.648, "standard_error": 0.07, "cells": 127, "mean_from_the_stack_with_no_layer": -0.243}, "r2SCAN": {"vacuum_step_hafnia_less_silica_eV": -0.192, "slab_gap_eV": 3.949, "highest_filled_state_shares": {"O": 0.94, "Si": 0.0, "Hf": 0.03, "Dy": 0.03}, "lowest_empty_state_shares": {"O": 0.62, "Si": 0.09, "Hf": 0.04, "Dy": 0.25}, "threshold_shift_V": -1.246, "largest_force_left_eV_per_angstrom": 1.028, "dopants": {"Dy": {"effective_coordination_number": 5.29, "oxygen_bond_angstrom": 2.269, "share_of_its_oxygens_on_Si": 0.42, "share_of_its_oxygens_on_Hf": 0.5}}, "Si_O_Si_bridges": 41, "oxygens_on_one_Si": 14, "O_O_bonds": 0}, "structure_from_the_learned_potentials": {"cell_angstrom": [10.5, 10.5, 31.0], "elements": "O Si Si O O Si Si O O Si O O O O O O Si Si O O O O O Si O O O O O Si O O Si Si Si O O O O O Si O Si O O Si O Si O O O O O O Si Si Si O Si O Si O O O O O Si Si Si O O O O O Hf O O O O O Hf O Hf O Hf O O O O Hf O O O O O Hf O Hf Hf O Hf O O Hf Hf O O O O Hf O O Hf O O Hf Hf O Hf Hf O Hf Hf O O O Hf O O O O Hf O Hf O O Hf Hf O O O O O O O Dy Dy Dy O O Dy O O O Dy Dy O Dy Dy Dy O O Dy O O O O Dy O O O O O Dy", "tags": "100010010110110111110011000011111010011100101100100110011100101100100111222212212121221211222221122221211212112212211212111111212112211222111111111111111111111111111111111111", "positions_angstrom": [[0.771, 5.191, 9.357], [0.858, 0.258, 6.789], [0.683, 7.931, 6.442], [0.767, 7.976, 8.072], [7.606, 1.565, 13.523], [5.648, 7.048, 6.696], [1.409, 3.101, 6.854], [8.877, 7.505, 16.84], [6.904, 7.275, 5.644], [2.84, 9.02, 11.532], [0.996, 0.011, 16.302], [8.52, 2.298, 8.317], [2.572, 10.364, 12.343], [5.829, 0.249, 11.982], [2.857, 6.079, 8.161], [1.985, 8.691, 10.226], [0.055, 4.322, 10.512], [7.322, 0.979, 12.08], [6.531, 9.366, 9.776], [9.261, 1.332, 15.669], [10.346, 3.455, 6.596], [1.143, 9.414, 5.908], [1.321, 5.716, 13.508], [9.674, 9.298, 11.641], [4.306, 6.373, 6.04], [8.108, 4.556, 7.095], [7.948, 8.412, 7.728], [8.141, 2.042, 5.844], [0.204, 1.812, 17.929], [7.939, 2.837, 9.699], [9.163, 7.799, 11.342], [1.187, 3.287, 11.084], [2.535, 6.326, 12.639], [8.178, 8.204, 6.108], [5.834, 9.251, 11.236], [1.36, 10.481, 8.312], [1.685, 6.778, 5.914], [3.249, 1.678, 10.526], [4.332, 8.834, 10.977], [10.446, 9.513, 13.056], [8.206, 0.493, 6.397], [6.148, 6.028, 7.844], [7.098, 7.122, 13.286], [6.993, 0.261, 7.492], [6.866, 5.253, 16.752], [0.254, 1.484, 16.317], [1.627, 2.932, 8.442], [8.802, 3.104, 6.92], [10.216, 9.727, 10.164], [5.395, 8.51, 7.425], [6.852, 3.969, 9.346], [9.282, 3.379, 10.366], [2.442, 6.241, 11.012], [9.749, 0.4, 6.912], [2.838, 5.842, 6.567], [2.412, 2.845, 9.916], [8.679, 6.29, 11.102], [3.947, 5.704, 13.138], [6.639, 9.308, 8.161], [1.596, 1.596, 6.221], [4.028, 4.37, 14.079], [2.412, 4.269, 6.282], [6.485, 8.306, 12.341], [7.282, 1.846, 10.745], [9.667, 7.594, 5.918], [8.064, 9.692, 5.403], [2.384, 5.51, 9.577], [0.899, 9.18, 9.163], [7.376, 5.182, 8.413], [8.292, 6.023, 9.524], [2.918, 3.33, 13.405], [3.302, 4.201, 9.826], [4.61, 6.524, 23.786], [4.28, 8.273, 25.597], [3.132, 10.023, 25.171], [7.089, 4.774, 25.551], [3.968, 1.076, 17.995], [9.534, 8.276, 25.594], [7.132, 10.027, 23.591], [0.781, 4.748, 22.032], [0.468, 1.274, 24.065], [5.764, 8.054, 17.66], [5.725, 4.773, 24.072], [5.146, 3.474, 19.132], [3.135, 3.023, 25.169], [1.837, 4.779, 25.547], [2.068, 4.47, 19.935], [7.138, 6.518, 23.589], [5.974, 6.162, 19.76], [6.77, 9.99, 21.133], [4.608, 3.024, 23.778], [4.606, 10.026, 23.786], [9.859, 6.527, 23.781], [1.836, 1.274, 25.537], [9.533, 4.779, 25.597], [1.681, 2.915, 21.347], [2.495, 1.29, 20.193], [8.388, 6.524, 25.174], [5.723, 1.276, 24.076], [9.531, 1.269, 25.593], [8.386, 3.025, 25.179], [5.681, 5.018, 21.925], [1.882, 3.028, 23.585], [8.516, 3.09, 21.795], [4.198, 4.906, 20.283], [7.138, 3.024, 23.593], [8.493, 4.986, 21.896], [9.858, 3.028, 23.789], [0.536, 1.244, 22.017], [7.006, 4.556, 18.612], [9.852, 10.024, 23.776], [7.092, 8.273, 25.543], [6.968, 7.339, 16.213], [1.882, 10.021, 23.584], [1.887, 6.523, 23.584], [7.106, 6.383, 21.471], [10.086, 10.015, 21.423], [4.277, 1.278, 25.597], [4.472, 7.812, 19.26], [3.135, 6.523, 25.172], [8.473, 5.794, 19.284], [4.465, 1.682, 20.091], [1.499, 6.533, 21.361], [2.937, 8.56, 18.287], [8.435, 3.274, 17.761], [10.112, 2.952, 20.359], [0.473, 4.778, 24.07], [0.494, 6.747, 19.654], [1.839, 8.276, 25.541], [8.492, 0.834, 21.313], [0.572, 8.275, 21.947], [8.386, 10.023, 25.173], [7.089, 1.278, 25.552], [8.885, 1.762, 19.052], [6.034, 8.206, 21.871], [4.279, 4.769, 25.592], [0.472, 8.277, 24.066], [5.721, 8.275, 24.073], [7.523, 3.002, 20.101], [1.562, 7.762, 15.444], [8.438, 8.626, 20.882], [5.666, 1.121, 21.71], [6.141, 1.866, 16.409], [3.875, 5.992, 18.49], [9.403, 4.425, 14.66], [5.982, 10.413, 17.476], [2.658, 6.387, 16.778], [0.67, 3.632, 13.71], [9.962, 5.383, 11.579], [3.598, 0.674, 14.718], [4.045, 2.302, 16.099], [2.594, 7.963, 12.782], [7.493, 5.981, 12.167], [7.629, 0.22, 18.866], [3.941, 1.532, 12.677], [10.203, 6.479, 15.248], [5.339, 3.405, 14.154], [7.565, 3.224, 15.425], [0.059, 4.713, 18.843], [9.338, 7.92, 18.964], [3.567, 4.648, 15.619], [8.345, 10.225, 11.948], [1.945, 0.009, 18.438], [5.22, 9.868, 19.75], [1.19, 2.488, 15.475], [8.402, 7.668, 14.14], [3.414, 6.83, 20.899], [8.516, 10.102, 14.504], [3.716, 3.16, 21.315], [6.985, 9.401, 15.759], [0.73, 5.494, 16.955], [6.107, 6.708, 14.472], [0.004, 9.933, 19.504], [1.936, 9.634, 14.445]]}, "structure_after_r2SCAN": {"cell_angstrom": [10.5, 10.5, 31.0], "elements": "O Si Si O O Si Si O O Si O O O O O O Si Si O O O O O Si O O O O O Si O O Si Si Si O O O O O Si O Si O O Si O Si O O O O O O Si Si Si O Si O Si O O O O O Si Si Si O O O O O Hf O O O O O Hf O Hf O Hf O O O O Hf O O O O O Hf O Hf Hf O Hf O O Hf Hf O O O O Hf O O Hf O O Hf Hf O Hf Hf O Hf Hf O O O Hf O O O O Hf O Hf O O Hf Hf O O O O O O O Dy Dy Dy O O Dy O O O Dy Dy O Dy Dy Dy O O Dy O O O O Dy O O O O O Dy", "tags": "100010010110110111110011000011111010011100101100100110011100101100100111222212212121221211222221122221211212112212211212111111212112211222111111111111111111111111111111111111", "positions_angstrom": [[0.768, 5.155, 9.277], [0.858, 0.258, 6.789], [0.683, 7.931, 6.442], [0.767, 7.976, 8.072], [7.658, 1.422, 13.523], [5.648, 7.048, 6.696], [1.409, 3.101, 6.854], [8.763, 7.274, 16.477], [6.904, 7.275, 5.644], [2.843, 8.941, 11.487], [0.775, -0.344, 16.111], [8.52, 2.298, 8.317], [2.564, 10.277, 12.292], [5.823, 0.202, 11.955], [2.857, 6.079, 8.161], [1.93, 8.614, 10.226], [0.053, 4.312, 10.448], [7.323, 0.906, 12.062], [6.55, 9.375, 9.758], [8.984, 0.863, 16.039], [10.346, 3.455, 6.596], [1.143, 9.414, 5.908], [1.299, 5.605, 13.352], [9.658, 9.26, 11.562], [4.306, 6.373, 6.04], [8.108, 4.556, 7.095], [7.948, 8.412, 7.728], [8.141, 2.042, 5.844], [0.336, 1.774, 17.515], [7.936, 2.831, 9.705], [9.154, 7.796, 11.141], [1.176, 3.278, 11.035], [2.542, 6.231, 12.562], [8.178, 8.204, 6.108], [5.799, 9.225, 11.182], [1.36, 10.481, 8.312], [1.685, 6.778, 5.914], [3.229, 1.635, 10.536], [4.307, 8.828, 10.847], [10.431, 9.373, 12.973], [8.206, 0.493, 6.397], [6.148, 6.028, 7.844], [7.058, 6.99, 13.069], [6.993, 0.261, 7.492], [6.736, 4.931, 16.407], [0.085, 1.126, 16.063], [1.627, 2.932, 8.442], [8.802, 3.104, 6.92], [10.223, 9.789, 10.129], [5.395, 8.51, 7.425], [6.852, 3.969, 9.346], [9.277, 3.366, 10.379], [2.436, 6.209, 10.942], [9.749, 0.4, 6.912], [2.838, 5.842, 6.567], [2.421, 2.807, 9.912], [8.707, 6.284, 10.959], [3.916, 5.525, 13.022], [6.639, 9.308, 8.161], [1.596, 1.596, 6.221], [3.931, 4.227, 14.011], [2.412, 4.269, 6.282], [6.404, 8.228, 12.244], [7.302, 1.83, 10.761], [9.667, 7.594, 5.918], [8.064, 9.692, 5.403], [2.381, 5.453, 9.539], [0.899, 9.18, 9.163], [7.376, 5.182, 8.413], [8.391, 6.004, 9.383], [2.795, 3.199, 13.374], [3.313, 4.158, 9.789], [4.422, 6.088, 23.246], [4.091, 7.838, 25.057], [2.943, 9.588, 24.631], [6.9, 4.338, 25.01], [3.844, 0.762, 17.668], [9.344, 7.841, 25.054], [6.943, 9.592, 23.051], [0.594, 4.342, 21.463], [0.279, 0.838, 23.524], [5.73, 7.764, 17.454], [5.536, 4.338, 23.532], [4.946, 3.13, 18.593], [2.946, 2.588, 24.628], [1.648, 4.344, 25.007], [1.925, 4.053, 19.385], [6.949, 6.082, 23.049], [5.881, 5.716, 19.31], [6.661, 9.625, 20.625], [4.419, 2.588, 23.238], [4.417, 9.591, 23.246], [9.67, 6.092, 23.241], [1.647, 0.838, 24.997], [9.344, 4.344, 25.057], [1.504, 2.507, 20.846], [2.388, 0.835, 19.848], [8.199, 6.089, 24.634], [5.534, 0.84, 23.536], [9.342, 0.834, 25.052], [8.197, 2.589, 24.639], [5.554, 4.577, 21.405], [1.694, 2.592, 23.044], [8.253, 2.578, 21.259], [4.05, 4.531, 19.828], [6.949, 2.589, 23.053], [8.32, 4.49, 21.386], [9.67, 2.592, 23.249], [0.382, 0.834, 21.491], [6.894, 4.184, 18.24], [9.663, 9.588, 23.236], [6.902, 7.838, 25.003], [6.848, 7.034, 15.989], [1.694, 9.586, 23.044], [1.698, 6.088, 23.044], [7.051, 5.96, 20.949], [9.925, 9.639, 20.945], [4.088, 0.843, 25.056], [4.442, 7.483, 19.062], [2.946, 6.087, 24.632], [8.36, 5.485, 18.925], [4.323, 1.301, 19.708], [1.344, 6.111, 20.837], [2.846, 8.217, 18.064], [8.485, 3.144, 17.325], [9.882, 2.473, 19.824], [0.284, 4.342, 23.53], [0.526, 6.359, 19.0], [1.65, 7.84, 25.001], [8.316, 0.403, 21.02], [0.382, 7.839, 21.379], [8.197, 9.588, 24.633], [6.9, 0.843, 25.012], [8.772, 1.396, 18.372], [5.802, 7.772, 21.146], [4.09, 4.334, 25.051], [0.283, 7.842, 23.526], [5.532, 7.84, 23.532], [7.335, 2.488, 19.491], [1.434, 7.587, 15.281], [8.285, 8.221, 20.435], [5.568, 0.772, 21.271], [6.173, 1.683, 16.306], [3.82, 5.732, 18.149], [9.266, 4.268, 14.279], [5.785, 10.095, 17.13], [2.334, 6.189, 16.709], [0.569, 3.484, 13.412], [9.982, 5.412, 11.485], [3.535, 0.586, 14.724], [4.128, 2.294, 16.165], [2.669, 7.865, 12.734], [7.443, 5.92, 11.89], [7.457, -0.162, 18.512], [3.922, 1.437, 12.746], [10.125, 6.3, 14.871], [5.234, 3.236, 14.028], [7.495, 3.135, 15.154], [-0.121, 4.258, 18.34], [9.291, 7.544, 18.576], [3.494, 4.529, 15.535], [8.315, 10.144, 11.888], [1.876, -0.377, 18.101], [5.024, 9.608, 19.336], [0.602, 1.796, 14.73], [8.396, 7.539, 13.827], [3.271, 6.395, 20.54], [8.464, 9.852, 14.452], [3.529, 2.799, 20.848], [6.774, 9.079, 15.411], [0.517, 5.068, 16.453], [6.103, 6.447, 14.215], [-0.2, 9.677, 19.002], [1.879, 9.512, 14.329]]}, "notes_on_the_results": {"known_limit": "Where our DFT code holds a lanthanide's 4f shell in the core, it uses pslibrary's PAW files with an added f projector. That projector was set by agreement with VASP, so a repeat in VASP isn't wholly independent. "}, "run_times": ["melt and quench of 2 cells with the learned potential PET-MAD, 64 runs (174 atoms): 2,479 to 5,408 s each on 4 vCPUs (AMD EPYC, Intel Xeon).", "r²SCAN relaxation in our DFT code, 127 runs (174 atoms): 151 to 1,354 s each on 16 vCPUs (AMD EPYC, Intel Xeon).", "HSE06 single point in our DFT code, 4 runs (174 atoms): 646 to 1,273 s each on 16 vCPUs (AMD EPYC, Intel Xeon)."]}